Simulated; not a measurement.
{"formula": "Ba2(BO3)Br", "space_group": "P-3m1", "property": "point defect", "of": {"defect": "interstitial H"}, "method": {"name": "r²SCAN supercell at one k-point, searched from several starting structures in PBEsol, relaxed in VASP, given its energies by single points in our DFT code, corrected for its size, and set against HSE06's band edges", "program": "VASP 6.6.1 for the supercells' structures, with our DFT code for their energies, our DFT code for the band edges and the permittivity, and pydefect 0.10.1 for the correction", "known_error": "Hydrogen's levels were 0.07 eV from measured ones on average in eight semiconductors, though in wide gaps it came out deep where a shallow state is also seen; formation energies were 0.5 eV off for Schottky and Frenkel pairs, nearly all in halides, and a like calculation of neutral oxygen vacancies was 0.8 eV off. All those tests but the oxygen vacancies' had VASP's energies for the supercells, and not our DFT code's. The cells weren't relaxed again in our DFT code, which would usually change the energies only slightly."}, "notes": ["Charges from +1 to −1 were calculated, in a supercell of 56 atoms whose images lie 11.1 Å apart. There, at one mean-value k-point, away from Γ, VASP relaxed ten defect structures with PBEsol, and then, with r²SCAN, the best at each charge that the defect held. A relaxation stops, often at its first step in the second functional, once it is predicted to gain under 4 meV more in the first or 8 meV in the second, and that gain is counted. One that runs out of steps may have up to 50 meV left. The size correction (after Kumagai and Oba) uses a static permittivity of 7.5 to 9.5 by axis.", "Only its likeliest places were calculated, so a lower one may have been missed. Only the nearest neighbours are listed, so longer bonds may be left out. HSE06 often makes so wide a gap too narrow, by a few tenths of an eV or, in the widest, by over 2 eV, so levels may lie further from one edge or both than is given, and one just inside the true gap may be missed. The edges' error also passes into the formation energies of charged states, and of those with a shallow or localised carrier.", "The remaining notes are on the crystal's structure and ground state.", "The gap in r²SCAN is typically 20 to 30% too narrow, by our tests."], "structure": {"cell": {"a": 5.527, "c": 11.089}, "sites": [["Ba", "2d", "1/3", "2/3", 0.0733], ["Ba", "2d", "1/3", "2/3", 0.7019], ["B", "2c", 0, 0, 0.1322], ["O", "6i", 0.1449, 0.8551, 0.8681], ["Br", "2d", "1/3", "2/3", 0.3874]], "relaxed_in": "r²SCAN", "starting_structure": "a calculated one from the Open Quantum Materials Database"}, "values": {"host_band_gap_eV": 4.89, "stable_charges": [1, -1], "transition_levels": [{"charges": "+1/-1", "above_valence_band_eV": 3.09, "below_conduction_band_eV": 1.79}], "formation_energy_with_fermi_level_at_valence_band_top_eV": {"+1": -1.17, "0": 2.87, "-1": 5.02}, "formation_energy_with_fermi_level_in_mid_gap_eV": 1.28, "growth_for_these_energies": {"favours_the_defect": "most", "chemical_potentials_from_elements_at_0_K_eV": {"H": -0.71}, "in_equilibrium_with": ["H₂ gas at 1000 K and 1 bar"]}}, "ground_state": {"method": "r²SCAN", "program": "our DFT code", "energy_above_hull_meV_per_atom": 0, "magnetic_order": "none"}, "notes_on_the_results": {"notes": ["Aligned by the mean electrostatic potential, HSE06's valence-band top lies 0.78 eV below r²SCAN's, and its conduction-band bottom 0.21 eV above r²SCAN's, whose gap is 3.89 eV with the supercell's settings. Unless it is said below, a deep level stays put while those edges move, so its depth changes by that edge's shift.", "The formation energies and levels are from single points in our DFT code with r²SCAN, at the same k-point, on the structures that VASP relaxed: the perfect cell's and the defect's at charges of +1, 0 and −1. The elements' energies are our DFT code's too, as the chemical potentials are. The structures, the spins and the orbitals that decide which states count are VASP's. So are r²SCAN's own gap and band edges above.", "The level (+1/−1) takes more than one electron at once (negative U), and there the charge 0 lies 0.94 eV higher.", "At a charge of +1, it has 1 O at 0.98 Å. At a charge of −1, it has 1 B at 1.41 Å.", "H₂ is taken as no richer than at 1000 K and 1 bar, and all else is at 0 K. Steam and hydrogen's other gaseous compounds are counted only as solids at 0 K, so in a crystal that hydrogen reduces easily the true formation energy is higher. With the Fermi level less than 1.17 eV above the valence-band top its energy is below zero, so it would form until it had pushed the Fermi level back."]}, "run_times": {"this_property": ["Our DFT code, r²SCAN single point (14 atoms, 36 k-points): 6 s on 4 vCPUs (Intel Xeon).", "Our DFT code, HSE06 single point with band energies (14 atoms, 36 k-points, bands at 1 k-point): 27 s on 16 vCPUs (Intel Xeon).", "Our DFT code, r²SCAN single point with band energies (14 atoms, 81 k-points, bands at 4 k-points): 6 s on 4 vCPUs (Intel Xeon).", "Our DFT code, r²SCAN DFPT Γ-point phonons, permittivity and Born charges with their ground state (14 atoms, 36 k-points, further k-points of its own for the field's response): 22 s on 16 vCPUs (AMD EPYC).", "pydefect, finite-size charge corrections, 10 runs: 2 to 3 s each on 4 vCPUs, summing to 22 s.", "Our DFT code, r²SCAN single point, 4 runs (1 k-point): from 18 s (56 atoms) to 1.7 min (57 atoms, spin-polarised) on 4 vCPUs (Intel Xeon), summing to 3.4 min.", "Its runs, timed or not, include those on the perfect crystal, and any on an element, but not those behind its hull of competing phases."]}}